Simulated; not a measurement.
{"material": "amorphous Hf₈₉Y₁₁ oxide", "nominal_atomic_percent": {"Hf": 30.22, "O": 66.04, "Y": 3.74}, "how_its_cells_were_made": "The learned potential PET-MAD-S 1.6 cooled 6 melts of about 101 atoms (starting temperature 4300 to 4500 K) at 96 to 280 K/ps, with its pressure corrected to DFT's, to 45% of their starting temperature, and then to 300 K in a few ps. VASP, in r²SCAN+rVV10 without spin, then relaxed each glass's atoms and volume at 0 K. Springs kept the hot anions from pairing. So fast a quench leaves more disorder than a real glass has, and the composition may really crystallise or unmix.", "cells": 6, "density": {"method": "The volume that VASP's r²SCAN+rVV10 gave after the learned potential's quench.", "known_error": "It was 4% from the measured density (root mean square) in 45 oxide glasses and dense films.", "g_per_cm3": 9.2}, "thermal_conductivity": {"method": "Calculated by the harmonic theory of Allen and Feldman, in r²SCAN+rVV10 without spin, by our plane-wave PAW DFT code. That relaxed each cell's atoms again at its volume, to 0.003 eV/Å, and found its force constants by perturbation theory, at 500 eV and Γ. They were interpolated to 4×4×4 wavevectors, with the long-ranged forces of the Born charges. A mode's diffusivity sums its couplings to the others by the heat flux, and we gave that sum's delta function a Gaussian's standard deviation of 1.1 to 1.2 meV, which is four spacings of the lower half of the modes. The modes have Bose–Einstein statistics, and the structure is frozen at every temperature. Anharmonicity, the long free paths of sound waves, any electrons' heat and a film's interfaces are left out.", "known_error": "It usually reads low, and it failed its check on films. For about 55 bulk oxide glasses at room temperature, it gave a median 0.8 of the measured value, and 0.65 to 1.1 for eight in ten. About a quarter of those were measured as diffusivities, which we multiplied by our own heat capacities. For 19 oxide and nitride films the median was 0.8 too, but that range was 0.5 to 1.6, and it predicted the changes between one laboratory's films no better than assuming none. In–Zn and In–Ga–Zn oxides read 0.45 to 0.75, and no oxide of Hf or Zr could be checked. Other temperatures are nearly unchecked, and the cold values can be much lower still, as Si₃N₄'s was at 100 K.", "numerical_tests": "In tests on three to fourteen oxide cells each, other k-points, a higher cutoff or HSE06 moved the value at 300 K by under 2%. Twice the atoms moved Al₂O₃'s by 2%, and SiO₂'s by −1 ± 8%. VASP's force constants, with our own sum, agreed within 3% in two cells.", "at_300_k_w_per_m_k": 0.875, "its_standard_error_over_the_cells": 0.01, "by_cell_at_300_k_w_per_m_k": {"1": 0.835, "2": 0.837, "3": 0.91, "4": 0.865, "5": 0.887, "6": 0.914}, "thermal_diffusivity_at_300_k_mm2_per_s": 0.339, "by_temperature_w_per_m_k": {"100 K": 0.426, "150 K": 0.592, "200 K": 0.718, "250 K": 0.809, "300 K": 0.875, "400 K": 0.956, "500 K": 1.0, "600 K": 1.03}}, "minimum_thermal_conductivity": {"method": "Cahill and Pohl's formula, for comparison, with the speeds of sound from Voigt's averages of VASP's r²SCAN+rVV10 elastic constants. For those a learned potential proposed how the ions follow a strain.", "known_error": "For about 75 oxides and nitrides, the value at 300 K was a median 1.0 times the measured one, and 0.7 to 1.6 for eight in ten. Such cells' Young's moduli average about a fifth under the measured ones, so the speeds are probably a tenth low.", "longitudinal_and_transverse_speeds_km_per_s": [4.82, 2.5], "at_300_k_w_per_m_k": 0.92, "at_high_temperature_w_per_m_k": 1.0}, "thermodynamics": {"method": "Our harmonic sums over the same r²SCAN+rVV10 modes of our DFT code, at constant volume.", "known_error": "They weren't checked against measurements. They leave out anharmonicity, expansion, the glass transition and the configurational entropy.", "heat_capacity_j_per_g_k": {"100 K": 0.119, "150 K": 0.176, "200 K": 0.222, "250 K": 0.256, "300 K": 0.28, "400 K": 0.311, "500 K": 0.329, "600 K": 0.34}, "vibrational_entropy_at_300_k_j_per_k_and_mole_of_atoms": 20.5, "zero_point_energy_mev_per_atom": 66.7}, "vibrations": {"method": "Our sums over the same harmonic r²SCAN+rVV10 modes and Allen–Feldman diffusivities of our DFT code, with the cells pooled. A participation ratio is 1 where all atoms share a mode's energy equally.", "known_error": "They weren't checked against measurements. In four cells of various glasses, VASP's wavenumbers agreed within about 5 cm⁻¹ (root mean square). So small a cell describes the lowest band poorly, and overstates a localised mode's participation ratio.", "columns": ["per cent of the modes", "their mean diffusivity in mm²/s", "per cent of the conductivity at 300 K", "their mean participation ratio at Γ", "per cent of the infrared intensity at Γ, by the Born charges of every cell"], "by_wavenumber_per_cm": {"0 to 50": [1.8, 0.761, 5.4, 0.18, 0.1], "50 to 100": [8.3, 0.459, 14.5, 0.24, 0.8], "100 to 150": [10.6, 0.387, 15.4, 0.26, 1.7], "150 to 200": [9.1, 0.347, 11.5, 0.31, 3.7], "200 to 250": [8.2, 0.266, 7.7, 0.35, 8.1], "250 to 300": [7.0, 0.28, 6.6, 0.36, 13.2], "300 to 350": [6.5, 0.314, 6.4, 0.34, 15.9], "350 to 400": [6.6, 0.334, 6.5, 0.35, 13.7], "400 to 450": [7.2, 0.321, 6.3, 0.33, 12.4], "450 to 500": [7.2, 0.299, 5.5, 0.33, 9.7], "500 to 550": [6.7, 0.291, 4.5, 0.31, 6.8], "550 to 600": [5.7, 0.284, 3.5, 0.29, 4.9], "600 to 650": [4.3, 0.296, 2.4, 0.27, 3.2], "650 to 700": [3.4, 0.289, 1.7, 0.27, 1.8], "700 to 750": [3.4, 0.25, 1.3, 0.23, 1.5], "750 to 800": [2.7, 0.167, 0.6, 0.15, 1.5], "800 to 850": [1.3, 0.075, 0.1, 0.07, 0.7], "850 to 900": [0.1, 0.017, 0.0, 0.03, 0.1]}}, "dielectric_response": {"method": "Perturbation theory in r²SCAN+rVV10 by our DFT code, on a shifted 2×2×2 mesh, with the ions' part from the harmonic modes at Γ. One soft mode can dominate that part in a cell, so these are medians over every cell.", "known_error": "These weren't themselves checked against measurements. In 356 oxide cells both constants were a median 2% above those of a method in VASP, whose static constant erred by about 25% against measured oxides. That one was 1.6 to 1.8 times too high for five of nine films with much La or Zr, and only 0.4 to 0.6 of the four highest measured constants, those of Nb₂O₅, SrTa₂O₆, LaLuO₃ and a bismuth borate.", "electronic_dielectric_constant": 4.39, "static_dielectric_constant": 20.9, "mean_born_charges_e": {"Hf": 5.01, "O": -2.51, "Y": 3.96}}, "notes_on_the_results": {"remarks": ["1 of the 6 melts showed Bragg peaks at first, and ended amorphous only when cooled again, faster."]}, "run_times": ["r²SCAN+rVV10 relaxation, perturbation theory with a field and Allen–Feldman sums in our DFT code, 6 runs (98 to 103 atoms): 756 to 1,032 s each on 16 vCPUs (AMD EPYC)."]}